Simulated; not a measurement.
{"formula": "CuAu3Ga2", "space_group": "Pmmn", "property": "relaxed structure and formation energy", "method": {"name": "r²SCAN", "program": "dft", "known_error": "On alloys and other crystals with few anions or none in our tests, it missed measured formation enthalpies by 0.05 eV per atom and volumes by 1.5% on average. Its competing phases and elements may have used any of our builds. Put on one zero, their energies agreed within 0.13 meV per atom in nine of ten, but about one magnetic run in fifty ended in another state."}, "notes": ["A learned potential took the relaxation's first steps, and DFT finished it. No distortion of lower symmetry was looked for, except any that an order of spins or orbitals brings, so the crystal may be unstable against one.", "The values with spin–orbit coupling rest on a further run, with no atom moved. All the others leave it out.", "The hull is built from a list of measured and predicted phases of these elements, in the same method. Most of those were relaxed by a learned potential and then loosely by DFT, which in a few left the potential's cell as it was.", "In our tests the cohesive energies of 22 transition metals missed by 0.4 eV per atom on average, and a compound carries its elements' errors in proportion.", "The states at the Fermi level are averaged over about 0.1 eV.", "A label such as Au1 counts that element's sites, in the structure's order.", "The formation energy is relative to fcc Cu, fcc Au and α-Ga.", "Our list of phases has no other structure of this formula, so none was compared."], "structure": {"origin_choice": 2, "cell": {"a": 3.466, "b": 10.638, "c": 5.321}, "sites": [["Cu", "2a", 0.25, 0.25, 0.1321], ["Au", "2a", 0.25, 0.25, 0.6341], ["Au", "4e", 0.25, 0.5807, 0.6677], ["Ga", "4e", 0.25, 0.5955, 0.1475]], "relaxed_in": "r²SCAN", "before_relaxation": {"source": "a calculated one from the Alexandria database", "space_group": "Pmmn", "origin_choice": 2, "cell": {"a": 3.498, "b": 10.848, "c": 5.375}, "sites": [["Cu", "2a", 0.25, 0.25, 0.1318], ["Au", "2a", 0.25, 0.25, 0.6321], ["Au", "4e", 0.25, 0.5806, 0.664], ["Ga", "4e", 0.25, 0.5964, 0.1452]]}}, "values": {"formation_energy_eV_per_atom": -0.116, "energy_above_hull_meV_per_atom": 48, "cohesive_energy_eV_per_atom": 3.42, "band_gap_eV": 0.0, "states_at_fermi_level_per_eV_per_atom": 0.32, "unenhanced_sommerfeld_coefficient_mJ_per_K2_per_mol_of_atoms": 0.75, "density_g_per_cm3": 13.44, "volume_Å3_per_atom": 16.35, "magnetic_order": "none", "formation_energy_with_spin_orbit_eV_per_atom": -0.124, "band_gap_with_spin_orbit_eV": 0.0, "states_at_fermi_level_with_spin_orbit_per_eV_per_atom": 0.33, "dimensions_of_bonding": 3, "is_polar": false, "nearest_neighbours_Å": {"Au–Ga": 2.56, "Cu–Au": 2.65}, "neighbours": {"Cu": "6 Au (1 at 2.65, 1 at 2.67 and 4 at 2.72 Å) and 4 Ga at 2.81 Å", "Au1": "2 Cu at 2.65 and 2.67 Å, 4 Ga at 2.66 Å and 4 Au at 2.97 Å", "Au2": "4 Ga (1 at 2.56, 2 at 2.74 and 1 at 2.77 Å), 2 Cu at 2.72 Å and 4 Au (2 at 2.97 and 2 at 3.02 Å)", "Ga": "6 Au at 2.56 to 2.77 Å, 2 Cu at 2.81 Å and 2 Ga at 3.10 Å"}, "shortest_distances_of_other_pairs_Å": {"Cu–Cu": 3.47}, "lowest_mixture_of_other_formulas": [{"formula": "AuGa", "space_group": "Pnma", "share_of_atoms": 0.667, "formation_energy_eV_per_atom": -0.219, "structure_is_from": "the Materials Project"}, {"formula": "CuAu", "space_group": "P4/mmm", "share_of_atoms": 0.333, "formation_energy_eV_per_atom": -0.055, "structure_is_from": "the Materials Project"}], "energy_above_that_mixture_meV_per_atom": 48}, "notes_on_the_results": {"notes": ["No lower state came from starting with parallel or opposed spins."]}, "run_times": {"relaxation_and_ground_state": ["The learned potential PET-MAD, first guess at the structure, which DFT may not use (12 atoms): 11 s on 4 vCPUs (Intel Xeon).", "r²SCAN single point, 9 runs (12 atoms): from 9 s (160 k-points, light settings) to 22 s (160 k-points, spin-polarised, light settings) on 4 vCPUs (AMD EPYC), summing to 2.3 min.", "r²SCAN single point, 4 runs (24 atoms, spin-polarised, light settings): from 15 s (90 k-points) to 20 s (96 k-points) on 16 vCPUs (AMD EPYC), summing to 70 s.", "r²SCAN relaxation, 2 runs (12 atoms): 13 s (210 k-points, 7 steps) and 19 s (448 k-points, 5 steps) on 16 vCPUs (AMD EPYC).", "r²SCAN single point with band energies (12 atoms, 216 k-points, bands at 208 k-points): 20 s on 16 vCPUs (AMD EPYC).", "r²SCAN single point with density of states (12 atoms, 120 k-points, 960-point k-mesh for the density of states): 14 s on 16 vCPUs (AMD EPYC).", "r²SCAN+SOC single point with density of states (12 atoms, 120 k-points, 960-point k-mesh for the density of states): 38 s on 16 vCPUs (AMD EPYC).", "Together these used 56 vCPU-minutes."]}}